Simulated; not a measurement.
{"formula": "Ag2CoAlF7", "space_group": "P-1", "property": "magnetic ground state among collinear orders", "method": {"name": "r²SCAN+U (U = 2.3 eV on Co)", "program": "dft", "known_error": "On oxides and halides with a U in our tests, it told rightly whether a magnet has a net moment or is an antiferromagnet in 158 of 184, missed measured ordered moments by 0.3 μB on average, and gave an order to 10 of 11 that really have none."}, "notes": ["The moments are spins alone, and a site's is that within a sphere whose radius is about 0.4 of its atom's shortest bond.", "A label such as Co2 counts that element's sites, in the structure's order.", "In our tests on five chlorides and bromides, the gap in r²SCAN with a U was up to 1.5 eV too narrow. We have tested no fluoride, whose gap may be several eV too narrow.", "With a U, an order of the d orbitals can distort a crystal far more than it really does."], "caution": "Some of these results are doubtful; see the notes after them.", "structure": {"cell": {"a": 7.215, "b": 7.265, "c": 7.282, "alpha": 88.21, "beta": 60.38, "gamma": 60.71}, "sites": [["Ag", "1a", 0, 0, 0], ["Ag", "1b", 0, 0, 0.5], ["Ag", "1c", 0, 0.5, 0], ["Ag", "1d", 0.5, 0, 0], ["Co", "1g", 0, 0.5, 0.5], ["Co", "1h", 0.5, 0.5, 0.5], ["Al", "1e", 0.5, 0.5, 0], ["Al", "1f", 0.5, 0, 0.5], ["F", "2i", 0.1293, 0.6218, 0.6203], ["F", "2i", 0.2335, 0.1835, 0.4815], ["F", "2i", 0.2657, 0.7945, 0.1255], ["F", "2i", 0.2726, 0.4348, 0.1811], ["F", "2i", 0.3116, 0.127, 0.7951], ["F", "2i", 0.3852, 0.8204, 0.5623], ["F", "2i", 0.3985, 0.5125, 0.8163]], "relaxed_in": "r²SCAN+U (U = 2.3 eV on Co)", "starting_structure": "a calculated one from the Materials Cloud three-dimensional crystals database, as copied in the data set Massive Atomic Diversity"}, "values": {"magnetic_order": "ferrimagnetic", "kind_of_order_is_decided_in_this_method": true, "net_moment_μB_per_formula_unit": 0.0, "site_moments_μB": {"Co2": 2.65, "Co1": -2.64}, "list_of_orders": [{"order": "the ground state's order (spins opposed in all of the Co1–Co2 pairs at 3.61 Å, all at 6.33 Å and none of the Co2–Co2 pairs at 7.26 Å)", "energy_meV_per_magnetic_atom": -4.9}, {"order": "spins opposed in all of the Co1–Co2 pairs at 3.61 Å, half at 6.33 Å and all of the Co2–Co2 pairs at 7.26 Å", "energy_meV_per_magnetic_atom": -4.8}, {"order": "spins opposed in all of the Co1–Co2 pairs at 3.61 Å, half at 6.33 Å and none of the Co2–Co2 pairs at 7.26 Å", "energy_meV_per_magnetic_atom": -4.8}, {"order": "parallel spins", "energy_meV_per_magnetic_atom": 0}]}, "ground_state": {"method": "r²SCAN+U", "program": "dft", "energy_above_hull_meV_per_atom": 6}, "notes_on_the_results": {"notes": ["By their coarse meshes of k-points, the list's energies can be several meV off.", "The crystal's structure is within 0.1 Å of space group C2/c.", "The crystal's relaxation began in space group Imma with 22 atoms in the primitive cell, and didn't keep that symmetry.", "Its opposed Co moments are equal, as in an antiferromagnet, and it counts as ferrimagnetic only because no symmetry relates their sites. Spins are opposed in all of the Co1–Co2 pairs at 3.61 Å.", "This is the lowest state found from 13 collinear starts. The list's distances and energies, per Co, are from rougher runs with fewer k-points, on the structure relaxed from parallel spins. With the full k-points, and relaxed only where that promised a gain, this state lies 5.0 meV per Co below parallel spins. The list leaves out further states, from −4.5 up.", "The electrons with a U may settle in several states, and this is the lowest that a search found in this cell. The orbitals with a U have less symmetry than the starting structure, and the atoms were free to follow."]}}